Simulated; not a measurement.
{"formula": "Y2CoNi3Ga4", "space_group": "P-4m2", "property": "relaxed structure and formation energy", "method": {"name": "r²SCAN", "program": "dft", "known_error": "On magnetic metals in our tests, it missed measured formation enthalpies by 0.08 eV per atom and volumes by 2% on average. Its competing phases and elements may have used any of our builds. Put on one zero, their energies agreed within 0.13 meV per atom in nine of ten, but about one magnetic run in fifty ended in another state."}, "notes": ["A learned potential took the relaxation's first steps, and DFT finished it. No distortion of lower symmetry was looked for, except any that an order of spins or orbitals brings, so the crystal may be unstable against one.", "The hull is built from a list of measured and predicted phases of these elements, in the same method. Most of those were relaxed by a learned potential and then loosely by DFT, which in a few left the potential's cell as it was.", "In our tests the cohesive energies of 22 transition metals missed by 0.4 eV per atom on average, and a compound carries its elements' errors in proportion.", "The states at the Fermi level are averaged over about 0.1 eV.", "A label such as Ni1 counts that element's sites, in the structure's order.", "Our list of phases has no other structure of this formula, so none was compared.", "r²SCAN puts the magnetic metals Cr, Fe and Co too low in energy beside many of their compounds, so one that has been made can seem unstable, most of all where that element is among its competing phases. In our tests, the formation energies of CoSb, Co₂P, Zr₂Co, HfCo₂, FeGe, FeSi and Cr₃Si lay about 0.1 to 0.2 eV per atom above measured ones, but those of Pt's alloys with Cr or Fe (CrPt₃, FePt, FePt₃ and Fe₃Pt) lay about as far below.", "r²SCAN can give a metal moments that are too large, or that the real one lacks, and can choose the wrong order."], "values": {"formation_energy_eV_per_atom": -0.551, "energy_above_hull_meV_per_atom": 44, "cohesive_energy_eV_per_atom": 4.38, "band_gap_eV": 0.0, "states_at_fermi_level_per_eV_per_atom": 0.61, "unenhanced_sommerfeld_coefficient_mJ_per_K2_per_mol_of_atoms": 1.43, "density_g_per_cm3": 7.16, "volume_Å3_per_atom": 16.05, "magnetic_order": "antiferromagnetic", "kind_of_order_is_decided_in_this_method": true, "net_moment_μB_per_formula_unit": 0.0, "dimensions_of_bonding": 3, "is_polar": false, "nearest_neighbours_Å": {"Ni–Ga": 2.34, "Co–Ga": 2.37, "Y–Co": 3.08}, "neighbours": {"Y": "2 Co at 3.08 Å, 6 Ni (2 at 3.08 and 4 at 3.16 Å) and 8 Ga (4 at 3.11 and 4 at 3.20 Å)", "Co": "4 Ga at 2.37 Å, 4 Ni at 2.91 Å and 4 Y at 3.08 Å", "Ni1": "4 Ga at 2.37 Å, 4 Co at 2.91 Å and 4 Y at 3.08 Å [distorted cuboctahedron]", "Ni2": "5 Ga (1 at 2.34 and 4 at 2.39 Å) and 4 Y at 3.16 Å", "Ga1 and Ga2": "4 Ni at 2.39 Å, 4 Ga at 2.91 Å and 4 Y at 3.20 Å [distorted cuboctahedron]", "Ga3": "3 Ni (1 at 2.34 and 2 at 2.37 Å), 2 Co at 2.37 Å and 4 Y at 3.11 Å"}, "shortest_distances_of_other_pairs_Å": {"Ni–Ni": 3.8}, "lowest_mixture_of_other_formulas": [{"formula": "YNiGa2", "space_group": "Cmmm", "share_of_atoms": 0.6, "formation_energy_eV_per_atom": -0.708, "structure_is_by_analogy": true}, {"formula": "YNi3Ga2", "space_group": "P-62m", "share_of_atoms": 0.3, "formation_energy_eV_per_atom": -0.566, "structure_is_by_analogy": true}, {"formula": "Co", "share_of_atoms": 0.1}], "energy_above_that_mixture_meV_per_atom": 44}, "structure": {"cell": {"a": 4.114, "c": 9.483}, "sites": [["Y", "2g", 0, 0.5, 0.242], ["Co", "1a", 0, 0, 0], ["Ni", "1b", 0.5, 0.5, 0], ["Ni", "2g", 0, 0.5, 0.629], ["Ga", "1c", 0.5, 0.5, 0.5], ["Ga", "1d", 0, 0, 0.5], ["Ga", "2g", 0, 0.5, 0.8755]], "relaxed_in": "r²SCAN", "before_relaxation": {"source": "a calculated one from the Alexandria database", "space_group": "P-4m2", "cell": {"a": 4.054, "c": 9.949}, "sites": [["Y", "2g", 0, 0.5, 0.2464], ["Co", "1a", 0, 0, 0], ["Ni", "1b", 0.5, 0.5, 0], ["Ni", "2g", 0, 0.5, 0.6343], ["Ga", "1c", 0.5, 0.5, 0.5], ["Ga", "1d", 0, 0, 0.5], ["Ga", "2g", 0, 0.5, 0.873]]}}, "notes_on_the_results": {"notes": ["The formation energy is relative to hcp Y (ferromagnetic in r²SCAN, unlike the real metal; the moments lower that metal by about 40 meV per Y atom), ferromagnetic fcc Co (lower in r²SCAN than its usual form), ferromagnetic fcc Ni and α-Ga.", "The YNiGa₂ in the mixture lies 14 meV per atom below a measured form, which is in space group Cmcm (COD 1523101).", "The YNi₃Ga₂ in the mixture lies 14 meV per atom below a measured form, which is in space group P6/mmm (COD 1523637)."]}, "run_times": {"relaxation_and_ground_state": ["The learned potential PET-OMat, first guess at the structure, which DFT may not use (10 atoms): 8 s on 4 vCPUs (AMD EPYC).", "r²SCAN single point, 9 runs: from 17 s (10 atoms, 196 k-points, light settings) to 95 s (20 atoms, 98 k-points, spin-polarised, light settings) on 4 vCPUs, summing to 6.2 min.", "r²SCAN single point, 7 runs (spin-polarised): from 20 s (10 atoms, 576 k-points) to 1.8 min (40 atoms, 144 k-points) on 16 vCPUs (AMD EPYC), summing to 4.7 min.", "r²SCAN relaxation, 4 runs (spin-polarised): from 27 s (10 atoms, 256 k-points, 6 steps) to 2.6 min (40 atoms, 144 k-points, 5 steps) on 16 vCPUs (AMD EPYC), summing to 5.1 min.", "r²SCAN single point with band energies (40 atoms, 144 k-points, bands at 53 k-points, spin-polarised): 3.1 min on 16 vCPUs (AMD EPYC).", "Together these used 3.9 vCPU-hours."]}}